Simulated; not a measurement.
{"formula": "CuBeGaSe3", "space_group": "Cm", "property": "spin–orbit splittings at the band edges", "method": {"name": "r²SCAN with spin–orbit coupling", "program": "dft", "known_error": "In our tests on 11 semiconductors with no atom heavier than tellurium, r²SCAN's split-off energies were typically 5% under the measured ones (in Carrier and Wei, arXiv:cond-mat/0403409), while its gaps are usually too narrow, and its spin splittings have had only one test against measurement (Sakano et al., arXiv:1205.3005)."}, "notes": ["The bands, and so the gap, were made self-consistent with spin–orbit coupling, with no atom moved.", "Coordinates of k are in the reciprocal axes of the conventional cell.", "The remaining notes are on the crystal's structure and ground state.", "r²SCAN puts Cu's and Ag's filled d levels too high, so such a compound's gap is typically 0.6 to 1.1 eV too narrow, and can close."], "caution": "Some of these results are doubtful; see the notes after them.", "structure": {"cell": {"a": 12.737, "b": 3.84, "c": 5.482, "beta": 115.42}, "sites": [["Cu", "2a", 0, 0, 0], ["Be", "2a", 0.3396, 0, 0.3417], ["Ga", "2a", 0.6694, 0, 0.683], ["Se", "2a", 0.1771, 0, 0.414], ["Se", "2a", 0.4933, 0, 0.7339], ["Se", "2a", 0.8373, 0, 0.1154]], "relaxed_in": "r²SCAN", "starting_structure": "a calculated one, made by putting other elements into a structure from the Materials Project or the Crystallography Open Database and relaxing it with the learned potential PET-OMat"}, "values": {"r²SCAN_gap_without_the_coupling_eV": 1.03, "r²SCAN_gap_with_the_coupling_eV": 1.03, "valence_top_at": "near k = (0.97, 0, 0)", "conduction_bottom_at": "Γ", "valence_spin_splitting_meV": 0, "valence_spin_splitting_coefficient_α_eV_Å": "under 0.05", "conduction_spin_splitting_meV": 0, "conduction_spin_splitting_coefficient_α_eV_Å": 0.12}, "ground_state": {"method": "r²SCAN", "program": "dft", "energy_above_hull_meV_per_atom": 27, "magnetic_order": "none"}, "notes_on_the_results": {"notes": ["r²SCAN's gap with the coupling, 1.03 eV, is well under HSE06's with spin–orbit coupling, 1.79, which can make the spin splittings many times too large.", "Without the coupling, neither edge is a threefold level that lies clear of the other bands, so no split-off energy is given.", "Spins at the valence edge: the band's two branches lie within 1 meV of each other. Near the zone-boundary point k = (1, 0, 0) they have no splitting that is linear in k, or one with a coefficient under 0.05 eV Å.", "Spins at the conduction edge: the band's two branches lie within 1 meV of each other. Near Γ they part by 2αk, with a linear coefficient α of 0.12 eV Å along [0 1 0] and next to nothing across it. The spins keep mostly to one axis, along [2 0 −1]. Their component along it makes up 95% of their squared length, with each direction of k weighted by its splitting squared."]}, "run_times": {"this_property": ["r²SCAN+SOC single point with band energies (6 atoms, 72 k-points, with a search for the band edges): 41 s on 16 vCPUs (AMD EPYC)."]}}